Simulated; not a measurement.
{"formula": "La2PtCuAs2O2", "space_group": "P-4m2", "property": "relaxed structure and formation energy", "method": {"name": "r²SCAN", "program": "dft", "known_error": "On compounds other than oxides and halides in our tests, it missed measured formation enthalpies by 0.06 eV per atom and volumes by 1.6% on average. Its competing phases and elements may have used any of our builds. Put on one zero, their energies agreed within 0.13 meV per atom in nine of ten, but about one magnetic run in fifty ended in another state."}, "notes": ["A learned potential took the relaxation's first steps, and DFT finished it. No distortion of lower symmetry was looked for, except any that an order of spins or orbitals brings, so the crystal may be unstable against one.", "The values with spin–orbit coupling rest on a further run, with no atom moved. All the others leave it out.", "The hull is built from a list of measured and predicted phases of these elements, in the same method. Most of those were relaxed by a learned potential and then loosely by DFT, which in a few left the potential's cell as it was.", "In our tests the cohesive energies of 22 transition metals missed by 0.4 eV per atom on average, and a compound carries its elements' errors in proportion.", "The states at the Fermi level are averaged over about 0.1 eV.", "A label such as O1 counts that element's sites, in the structure's order.", "Our list of phases has no other structure of this formula, so none was compared.", "r²SCAN binds monovalent Cu in oxides too weakly against divalent Cu and the metal, by about 0.1 eV for each Cu atom in our test against measurement. So it makes Cu₂O unstable against CuO and Cu, though the real one is stable."], "values": {"formation_energy_eV_per_atom": -1.997, "energy_above_hull_meV_per_atom": 25, "cohesive_energy_eV_per_atom": 5.6, "band_gap_eV": 0.0, "states_at_fermi_level_per_eV_per_atom": 0.33, "unenhanced_sommerfeld_coefficient_mJ_per_K2_per_mol_of_atoms": 0.79, "density_g_per_cm3": 8.11, "volume_Å3_per_atom": 18.38, "magnetic_order": "none", "formation_energy_with_spin_orbit_eV_per_atom": -1.993, "band_gap_with_spin_orbit_eV": 0.0, "states_at_fermi_level_with_spin_orbit_per_eV_per_atom": 0.32, "dimensions_of_bonding": 3, "is_polar": false, "nearest_neighbours_Å": {"La–O": 2.4, "Cu–As": 2.46, "Pt–As": 2.46}, "neighbours": {"La": "4 O at 2.40 Å and 4 As at 3.42 Å [1 more As at 4.07 Å]", "Pt": "4 As at 2.46 Å and 4 Cu at 2.96 Å [PtAs₄ tetrahedron, angles 106 to 116°]", "Cu": "4 As at 2.46 Å and 4 Pt at 2.96 Å [CuAs₄ tetrahedron, angles 106 to 116°]", "As": "2 Pt at 2.46 Å, 2 Cu at 2.46 Å and 4 La at 3.42 Å", "O1": "4 La at 2.40 Å", "O2": "4 La at 2.40 Å"}, "shortest_distances_of_other_pairs_Å": {"La–Pt": 3.68, "La–Cu": 3.68, "La–La": 3.78}, "lowest_mixture_of_other_formulas": [{"formula": "La2O3", "space_group": "P-3m1", "share_of_atoms": 0.294, "formation_energy_eV_per_atom": -3.683, "structure_is_from": "the Materials Project"}, {"formula": "LaCuAsO", "space_group": "P4/nmm", "share_of_atoms": 0.294, "formation_energy_eV_per_atom": -1.935, "structure_is_from": "OQMD"}, {"formula": "PtAs2", "space_group": "Pa-3", "share_of_atoms": 0.176, "formation_energy_eV_per_atom": -0.592, "structure_is_from": "the Materials Project"}, {"formula": "LaPtAs", "space_group": "P6_3/mmc", "share_of_atoms": 0.176, "formation_energy_eV_per_atom": -1.473, "structure_is_by_analogy": true}, {"formula": "PtCu7", "space_group": "Fm-3m", "share_of_atoms": 0.059, "formation_energy_eV_per_atom": -0.088, "structure_is_from": "Alexandria"}], "energy_above_that_mixture_meV_per_atom": 25}, "structure": {"cell": {"a": 4.185, "c": 8.396}, "sites": [["La", "2g", 0, 0.5, 0.36], ["Pt", "1a", 0, 0, 0], ["Cu", "1b", 0.5, 0.5, 0], ["As", "2g", 0, 0.5, 0.8449], ["O", "1c", 0.5, 0.5, 0.5], ["O", "1d", 0, 0, 0.5]], "relaxed_in": "r²SCAN", "before_relaxation": {"source": "a calculated one from the Open Quantum Materials Database", "space_group": "P-4m2", "cell": {"a": 4.189, "c": 8.338}, "sites": [["La", "2g", 0, 0.5, 0.3597], ["Pt", "1a", 0, 0, 0], ["Cu", "1b", 0.5, 0.5, 0], ["As", "2g", 0, 0.5, 0.8412], ["O", "1c", 0.5, 0.5, 0.5], ["O", "1d", 0, 0, 0.5]]}}, "notes_on_the_results": {"notes": ["Through its 4 As and 4 O, La shares faces with 4 La, edges with 4 La, 2 Pt and 2 Cu, and corners with 4 La, 4 Pt and 4 Cu. Through its 4 As, Pt shares edges with 4 La and 4 Cu, and corners with 8 La and 4 Pt (Pt–As–Pt 116°). Through its 4 As, Cu shares edges with 4 La and 4 Pt, and corners with 8 La and 4 Cu (Cu–As–Cu 116°).", "The formation energy is relative to double hcp La, fcc Pt, fcc Cu, black As (not its usual form) and O₂ molecules.", "No lower state came from starting with parallel or opposed spins. The first, coarse run had moments, which died in the relaxation."]}, "run_times": {"relaxation_and_ground_state": ["The learned potential PET-MAD, first guess at the structure, which DFT may not use (8 atoms): 13 s on 4 vCPUs (AMD EPYC).", "r²SCAN single point, 11 runs: from 8 s (8 atoms, 216 k-points, light settings) to 41 s (16 atoms, 108 k-points, spin-polarised, light settings) on 4 vCPUs (AMD EPYC), summing to 3.8 min.", "r²SCAN single point (16 atoms, 144 k-points, spin-polarised, light settings): 14 s on 16 vCPUs (AMD EPYC).", "r²SCAN relaxation, 2 runs (8 atoms, 294 k-points, spin-polarised, 6 steps): 15 to 18 s each on 16 vCPUs (AMD EPYC).", "r²SCAN single point with band energies (8 atoms, 294 k-points, bands at 160 k-points): 23 s on 4 vCPUs (AMD EPYC).", "r²SCAN single point with density of states (8 atoms, 128 k-points, 1,024-point k-mesh for the density of states): 19 s on 4 vCPUs (AMD EPYC).", "r²SCAN+SOC single point with density of states (8 atoms, 128 k-points, 1,024-point k-mesh for the density of states): 20 s on 16 vCPUs (AMD EPYC).", "Together these used 37 vCPU-minutes."]}}